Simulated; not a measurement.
{"formula": "ZrO2", "space_group": "P2_1/c", "property": "point defect", "of": {"defect": "Na on Zr's site"}, "method": {"name": "DD-RSH-CAM supercell at one k-point, with the atoms relaxed from where r²SCAN left them after a search in PBEsol, and corrected for its size, with r²SCAN's changes of energy in a larger supercell of 144 atoms", "program": "VASP 6.6.1, with our DFT code for the band gap and the permittivities, and pydefect 0.10.1 for the correction", "known_error": "This sort of defect wasn't checked systematically, but donors' levels deeper than 0.1 eV were 0.4 eV from measured ones on average, and anion vacancies' 0.2 eV; those tests had no larger supercell and no relaxation in the hybrid. This method failed a later check on impurities of many sorts, though it would have passed without the cases in Ge. It missed 6 of 24 measured levels, and we allowed at most a fifth. With each missed one put at a band edge, it was off by 19% of the gap on average, and a guess of mid-gap by 28%. That leaves out 82 more, which it hadn't settled or hadn't been run for. Of the 17 in hosts other than Ge it missed 3, and was off by 14%, against that guess's 25%."}, "notes": ["Charges from +1 to −3 were calculated, in a supercell of 72 atoms whose images lie 9.6 Å apart. There, at one mean-value k-point, away from Γ, VASP relaxed 57 defect structures with PBEsol, and then, with r²SCAN, the best at each charge that the defect held. A relaxation stops, often at its first step in the second functional, once it is predicted to gain under 4 meV more in the first or 8 meV in the second, and that gain is counted. One that runs out of steps may have up to 50 meV left. The size correction (after Kumagai and Oba) uses a static permittivity of 17 to 23 by axis.", "This Na has no valence electron left to give once the defect's charge is −3, so at +1 the further holes are on the host's atoms. Only the nearest neighbours are listed, so longer bonds may be left out.", "The remaining notes are on the crystal's structure and ground state.", "The gap in r²SCAN is typically 20 to 30% too narrow, by our tests."], "values": {"host_band_gap_eV": 6.27, "stable_charges": [1, 0, -3], "further_charges_may_be_stable": true, "transition_levels": [{"charges": "+1/0", "above_valence_band_eV": 1.38, "below_conduction_band_eV": 4.89}, {"charges": "0/-3", "above_valence_band_eV": 2.3, "below_conduction_band_eV": 3.97}]}, "structure": {"cell": {"a": 5.154, "b": 5.225, "c": 5.332, "beta": 99.41}, "sites": [["Zr", "4e", 0.2239, 0.0422, 0.2903], ["O", "4e", 0.0503, 0.7427, 0.5222], ["O", "4e", 0.4313, 0.1674, 0.6551]], "relaxed_in": "r²SCAN", "starting_structure": "a measured one from the Crystallography Open Database"}, "ground_state": {"method": "r²SCAN", "program": "our DFT code", "energy_above_hull_meV_per_atom": 0, "magnetic_order": "none"}, "notes_on_the_results": {"notes": ["VASP then relaxed the perfect cell and six of the defect's structures in DD-RSH-CAM, on the same lattice. The perfect cell's atoms moved by up to 0.05 Å, which gained 0.12 eV, and the defect's structures were given the same moves beforehand. The valence-band top is the perfect cell's highest level, moved by r²SCAN's step from its k-point to the true top. The gap of 6.27 eV is DD-RSH-CAM's by our DFT code on r²SCAN's structure, plus the 0.11 eV by which relaxing widened it at the cell's k-point. DD-RSH-CAM's share of exact exchange falls from 100% at short range to 21% at long range, which is the inverse of the crystal's electronic permittivity, and is half way between at 0.3 Å. Where a band edge is made of d levels whose shell isn't full, DD-RSH-CAM's gap can be far too wide: by 1 to 3 eV in the monoxides from MnO to NiO (Liu et al., 2020, J. Phys.: Condens. Matter 32, 015502). In our tests it is 0.7 eV too wide in TiO₂, whose shell is empty, and in LiCoO₂, whose cobalt has no moment, it is 6.5 eV where HSE06 gives 4.2.", "With r²SCAN, VASP also relaxed the states that are stable or nearly so in a larger supercell, of 144 atoms whose images lie 12.5 Å apart, and corrected them likewise. That changed their energies by +0.06 eV at +1, +0.11 eV at −1, +0.02 eV at −2 and +0.05 eV at −3. DD-RSH-CAM wasn't run in that cell, and its energies at those charges are given the same changes.", "As the Fermi level rises through the gap, the defect's charge goes from +1 to 0, then −3. (+1/0) lies 1.38 eV above the valence-band top and 4.89 eV below the conduction-band bottom. (0/−3) lies 2.30 eV above the valence-band top and 3.97 eV below the conduction-band bottom. It takes more than one electron at once (negative U), and there the charge −1 lies 0.03 eV higher and −2 lies 0.11 eV higher.", "Counting from the valence-band top, the study from r²SCAN's energies, in HSE06's gap of 5.2 eV, has (+1/−1) unsettled at 1.01 eV; (−1/−3) at 1.50 eV. That puts (−1/−3) 3.71 eV below HSE06's conduction-band bottom. Not all of that study's levels are settled.", "At a charge of −3, it has 7 O at 2.21 to 2.49 Å, where Zr had 7 O at 2.05 to 2.28 Å. At a charge of 0, with one unpaired electron and 89% of the atoms' spin on two O, it has 7 O at 2.17 to 2.43 Å, where Zr had 7 O at 2.05 to 2.28 Å, and lies 0.3 Å off the site, and one O atom has moved 1.1 Å off its site, and two O have formed a bond of 1.31 Å. At a charge of +1, it has 5 O at 2.06 to 2.21 Å, where Zr had 7 O at 2.05 to 2.28 Å (of which 2 O are now 2.53 to 2.57 Å away), and lies 0.7 Å off the site, and one O atom has moved 1.5 Å off its site, and two O have formed a bond of 1.40 Å.", "The defect's own relaxation in DD-RSH-CAM gained 0.17 eV at +1, 0.13 eV at 0, 0.06 eV at −1, 0.94 eV at −2 and 0.04 eV at −3.", "The following capture's numbers are only for information, and aren't settled, since one of its two states isn't counted as stable. At a charge of 0 the defect can capture an electron from the conduction-band bottom, which frees 3.94 eV. The atoms then move, by 2.7 amu^½ Å in mass-weighted distance, and give 1.52 eV to phonons, so the emission peaks at 2.42 eV. Of that relaxation, 0.34 eV is the correction for the cell's size, mostly for the ions' polarisation beyond it. The motion and its forces are only those within the cell. By the forces that set off that motion, the phonons' mean energy is 97 meV, and so the Huang–Rhys factor is 16. That makes the band 0.91 eV wide at half its height in the cold, and 0.93 eV at 300 K. The two states' parabolas cross 0.97 eV up, which is the classical barrier to capture without light. Any error in DD-RSH-CAM's gap passes into these energies. This capture is at the level (0/−1), 2.33 eV above the valence-band top and 3.94 eV below the conduction-band bottom. That isn't among the levels above, since the state at a charge of −1 misses being stable by 0.03 eV where it comes nearest. In that state, it has 7 O at 2.20 to 2.43 Å, where Zr had 7 O at 2.05 to 2.28 Å, and one O atom has moved 1.0 Å off its site, and two O have formed a bond of 1.46 Å.", "The functionals HSE06 and DD-RSH-CAM agree that this defect can turn positive (a donor level) or negative (an acceptor level), but not on its charges: in HSE06 it is stable at a charge of +1, 0, −1 and −3; in DD-RSH-CAM at +1, 0 and −3. A level counts here however deep it is, and needn't dope the crystal. Further charges may be stable in DD-RSH-CAM. The defect has no settled list of charges in r²SCAN. Of the levels that can be compared, (+1/0) differs most: HSE06 and DD-RSH-CAM put it 13% and 22% of the way up their gaps, and differ by 9% of the gap. Levels that aren't settled in r²SCAN are left out of this comparison, and the functionals may differ more on those. These results aren't independent: each hybrid starts from r²SCAN's structures and spins and tries no other charge, and r²SCAN takes HSE06's band edges.", "Across a series of dopants on Zr's site in this crystal, r²SCAN, HSE06 and DD-RSH-CAM mostly agree on the trend of the levels that all three give as values. Among 13 dopants, 30 pairs of those levels have the same charges and lie at least 5% of the gap apart in some functional, and all three put 29 of these pairs in the same order. That leaves out any level that one of them doesn't settle, on which they may agree less. On whether a dopant can turn positive, negative, both or neither anywhere in the gap, they agree for 10 of the 10 whose stable charges all three give."]}, "run_times": {"this_property": ["Our DFT code, r²SCAN DFPT permittivity and Born charges with their ground state (12 atoms, 72 k-points, further k-points of its own for the field's response): 9 s on 16 vCPUs (Intel Xeon).", "Our DFT code, RPA@r²SCAN dielectric matrix at one q-point with its ground state (12 atoms, 4 k-points, 1,272 empty bands, 150 eV screening cutoff): 15 s on 16 vCPUs (AMD EPYC).", "Our DFT code, DD-RSH-CAM single point (12 atoms, 40 k-points): 30 s on 16 vCPUs (Intel Xeon).", "Our DFT code, DD-RSH-CAM's screened stand-in single point with band energies (12 atoms, 40 k-points, bands at 5 k-points): 45 s on 16 vCPUs (AMD EPYC).", "Our DFT code, r²SCAN single point (12 atoms, 72 k-points): 8 s on 4 vCPUs (AMD EPYC).", "Our DFT code, HSE06 single point with band energies (12 atoms, 40 k-points, bands at 5 k-points): 29 s on 16 vCPUs (AMD EPYC).", "Our DFT code, r²SCAN single point with band energies (12 atoms, 126 k-points, bands at 4 k-points): 7 s on 4 vCPUs (AMD EPYC).", "Our DFT code, r²SCAN DFPT Γ-point phonons, permittivity and Born charges with their ground state (12 atoms, 72 k-points, further k-points of its own for the field's response): 28 s on 16 vCPUs (Intel Xeon).", "pydefect, finite-size charge corrections, 77 runs: 2 to 4 s each on 4 vCPUs, summing to 3.1 min.", "Its runs, timed or not, include those on the perfect crystal, and the semilocal search for the defect's structures."]}}